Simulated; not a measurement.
{"formula": "YbZrSi2O7", "space_group": "C2", "property": "effective masses", "method": {"name": "r²SCAN without spin–orbit coupling or phonons, as the bare bands' conductivity masses, averaged over each edge's carriers at 300 K", "program": "The DFT code and BoltzTraP2 26.3.1"}, "notes": ["A carrier's mass is the harmonic mean over directions.", "The distance to the next band is the least at one k-point, among the states within 0.1 eV of the edge.", "Spin–orbit coupling on its heavy atoms can change the masses markedly.", "Values are capped at 50 mₑ. A heavier mass is only rough, and the interpolation's noise can make it far too light.", "r²SCAN puts ytterbium's filled 4f states too high, so the holes here may be theirs where a real crystal's aren't.", "Coordinates of k are in the reciprocal axes of the conventional cell.", "The remaining notes are on the crystal's structure and ground state.", "r²SCAN binds trivalent Yb too weakly, by about 0.6 eV for each Yb atom beyond its usual error, and divalent YbCl₂ by 0.4, in our tests against measurement.", "r²SCAN puts ytterbium's filled 4f states too high, so the real gap may be much wider than r²SCAN's.", "The ground state's two gaps alone don't show whether spin–orbit coupling has inverted the bands.", "With spin–orbit coupling a gap in r²SCAN is usually too narrow, unless the bands are inverted, so it needn't be nearer the real one than the gap without."], "caution": "Some of these results are doubtful; see the notes after them.", "values": {"electron_mass_mₑ": 2.6, "electron_masses_by_direction_mₑ": {"at 25° from the normal to the ab plane": 2.1, "along b": 2.6, "at 5° from [10−1]": 3.4}, "electron_density_of_states_mass_mₑ": 2.4, "effective_density_of_conduction_states_at_300_K_per_cm3": 9.3e+19, "conduction_bottom_at": "zone-boundary point k = (0, 1, 0)", "distance_to_the_next_conduction_band_eV": 0.21, "hole_mass_mₑ": "over 50", "hole_masses_by_direction_mₑ": {"at 4° from [10−1]": "over 50", "at 25° from [101]": "over 50", "along b": "over 50"}, "hole_density_of_states_mass_mₑ": "over 50", "valence_top_at": "Γ", "distance_to_the_next_valence_band_eV": 0.01}, "structure": {"cell": {"a": 6.833, "b": 8.719, "c": 4.713, "beta": 101.42}, "sites": [["Yb", "2a", 0, 0, 0], ["Zr", "2a", 0, 0.6115, 0], ["Si", "4c", 0.2137, 0.2894, 0.4165], ["O", "2b", 0, 0.2404, 0.5], ["O", "4c", 0.124, 0.7949, 0.2832], ["O", "4c", 0.1961, 0.4492, 0.2348], ["O", "4c", 0.237, 0.6492, 0.7873]], "relaxed_in": "r²SCAN", "starting_structure": "a calculated one from the Alexandria database"}, "ground_state": {"method": "r²SCAN", "program": "dft", "energy_above_hull_meV_per_atom": 12, "magnetic_order": "none"}, "notes_on_the_results": {"notes": ["The valence band comes within 0.02 eV of its top at the zone-boundary point k = (0, 1, 0) too.", "Holes, whose edge lies at Γ: 540 mₑ at 4° from [10−1], 730 at 25° from [101] and 1200 along b, with a harmonic mean of 740. Their band comes within 0.02 eV of that edge at the zone-boundary point k = (0, 1, 0), where the gap counts as direct. Their density-of-states mass, with all bands and valleys, is 84 mₑ. At the edge's own wavevector, the next band lies 0.03 eV lower. Among the states within 0.1 eV of the edge, that vertical distance falls to about 0.01 eV.", "With spin–orbit coupling the valence top is at a point near k = (0.44, 0, −0.25), so the holes' masses may differ from these.", "The gap of these bands, 0.54 eV, is well under HSE06's, 1.99, so their edges may be other states than the real ones, or have other shapes."], "on_the_method": {"known_error": "We have no test on bands as narrow as its holes', whose masses depend strongly on the functional, and whose real carriers often hop as small polarons."}}, "run_times": {"this_property": ["r²SCAN single point with band energies, 4 runs (11 atoms, 200 k-points): from 13 s (bands at 320 k-points) to 21 s (bands at 114 k-points) on 16 vCPUs, summing to 72 s.", "r²SCAN single point with band energies, 2 runs (11 atoms, 200 k-points): 22 s (bands at 1 k-point) and 40 s (bands at 5 k-points) on 4 vCPUs (Intel Xeon).", "BoltzTraP2, band interpolation and Boltzmann transport (11 atoms, 10 bands, 249 irreducible k-points): 9 s on 4 vCPUs (Intel Xeon).", "Together these used 24 vCPU-minutes."]}}